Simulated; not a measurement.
{"formula": "K4EuP2S8", "space_group": "Ibam", "property": "Bader charges", "method": {"name": "r²SCAN+rVV10, with Bader's analysis of the density", "program": "our DFT code", "known_error": "In our tests on over 100 crystals, our DFT code's and VASP's mean charges of an element differed by 0.01 e in the median, and by about 0.3 e at most, in perchlorates, where our DFT code's match a calculation with all the electrons."}, "notes": ["A Bader charge is not an oxidation state: in a salt it's usually smaller, and in an alloy it also counts how the atoms share the space.", "Our own script averages the atoms' charges, and gives any maximum of the density on a bond between two like atoms of a non-metal or metalloid to those atoms.", "The remaining notes are on the crystal's structure and ground state.", "r²SCAN can make the volume of a compound of divalent Eu 5% too small.", "r²SCAN puts europium's filled 4f states too high, so the real gap may be much wider than r²SCAN's.", "r²SCAN+rVV10 can choose the wrong magnetic order, or give one to a crystal that really has none."], "caution": "The crystal's structure or ground state is in some doubt; see the notes after the results.", "values": {"mean_charges_e": {"K": 0.84, "Eu": 1.52, "P": 1.62, "S": -1.01}, "mean_basin_volumes_Å3": {"K": 21.3, "Eu": 20.3, "P": 9.9, "S": 31.8}}, "structure": {"cell": {"a": 8.722, "b": 17.993, "c": 9.676}, "sites": [["K", "8g", 0, 0.2425, 0.25], ["K", "8j", 0.122, 0.4175, 0], ["Eu", "4a", 0, 0, 0.25], ["P", "8j", 0.2042, 0.1292, 0], ["S", "8j", 0.0267, 0.8949, 0], ["S", "8j", 0.2457, 0.2403, 0], ["S", "16k", 0.2026, 0.4195, 0.3289]], "relaxed_in": "r²SCAN+rVV10", "starting_structure": "a measured one from the Crystallography Open Database"}, "ground_state": {"method": "r²SCAN+rVV10", "program": "our DFT code", "energy_above_hull_meV_per_atom": 0, "magnetic_order": "ferromagnetic", "kind_of_order_is_decided_in_this_method": false}, "notes_on_the_results": {"notes": ["The remaining notes are on the crystal's structure and ground state.", "The magnetic order is undecided, since the lowest states are too close to rank with confidence."]}, "run_times": {"this_property": ["Our DFT code, r²SCAN+rVV10 single point with Bader charges (30 atoms, 80 k-points, spin-polarised): 2.2 min on 16 vCPUs (AMD EPYC)."]}}